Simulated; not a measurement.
{"formula": "NbCo3", "space_group": "P6_3mc", "property": "an error bar on a formation energy", "method": {"name": "BEEF-vdW's ensemble, starting from the crystal as relaxed in r²SCAN", "program": "VASP 6.6.1", "settings": {"compare": "elements"}, "run_in": "BEEF-vdW", "as_run": ["Energies in BEEF-vdW, by VASP. Each spread is one standard deviation over its ensemble of functionals, with the structures and densities held.", "The crystal was relaxed again in BEEF-vdW, from its ground state's magnetic order, and its volume grew by 0.7%."], "by_quantity": ["formation energy: BEEF-vdW, with its ensemble's spread"], "in_general": "The crystal, its elements and competing phases are relaxed in BEEF-vdW, which has an ensemble of variants (Wellendorff et al., 2012). All variants are GGAs with the same dispersion, so their spread misses shared errors. Of our 124 nonmagnetic compounds, 65% had a measured enthalpy within one spread. BEEF-vdW's formation enthalpies averaged 0.18 eV per atom too shallow for insulators, 0.12 for carbides, nitrides and borides, and about right for intermetallics. VASP gives the energies, their parts, forces and stresses, and ASE makes the ensemble's members from the parts. Our own scripts step the structures to their minima, take differences between phases, and work out the members' spread and shares.", "caveats": ["The real crystal is a Laves phase of the MgNi₂ type, with Co on a quarter of the Nb sites. This is an ordered model of it."]}, "notes": ["Energies in BEEF-vdW, by VASP. Each spread is one standard deviation over its ensemble of functionals, with the structures and densities held.", "It wasn't set against any competing phase.", "All the ensemble's functionals are GGAs, so its spread leaves out what a U or exact exchange would do to d or f electrons with moments. Our 124 test compounds had no moments."], "structure": {"cell": {"a": 4.724, "c": 15.598}, "sites": [["Nb", "2a", 0, 0, 0], ["Nb", "2a", 0, 0, 0.1912], ["Nb", "2b", "1/3", "2/3", 0.2621], ["Co", "2b", "1/3", "2/3", 0.4421], ["Co", "2b", "1/3", "2/3", 0.7232], ["Co", "2b", "1/3", "2/3", 0.9733], ["Co", "6c", 0.1644, 0.8356, 0.8506], ["Co", "6c", 0.4989, 0.5011, 0.5963]], "relaxed_in": "r²SCAN", "starting_structure": "a calculated one from the Materials Project"}, "values": {"formation_energy_in_BEEF-vdW_in_eV_per_atom": -0.067, "spread_of_the_formation_energy_over_BEEF-vdW's_ensemble_in_eV_per_atom": 0.042}, "notes_on_the_results": {"notes": ["The crystal was relaxed again in BEEF-vdW, from its ground state's magnetic order, and its volume grew by 0.7%.", "Formation energy: −0.067 eV per atom, with a spread of 0.042, from bcc Nb (space group Im-3m) and ferromagnetic hcp Co (space group P6_3/mmc)."], "on_the_method": {"uncertainty_of_the_calculation": {"formation energy": "0.04 eV per atom"}}}, "run_times": {"this_calculation": ["VASP, BEEF-vdW single point, 2 runs (24 atoms, spin-polarised): 17 min (32 k-points, light settings) and 30 min (243 k-points) on 32 vCPUs (AMD EPYC).", "The learned potential PET-OMat, finite-difference Hessian to precondition DFT's relaxation (24 atoms): 11 s on 4 vCPUs (Intel Xeon).", "VASP, BEEF-vdW relaxation (24 atoms, 98 k-points, spin-polarised, 5 steps): 2.2 h on 32 vCPUs (AMD EPYC).", "VASP, BEEF-vdW single point with its error ensemble (24 atoms, 243 k-points, spin-polarised): 16 min on 32 vCPUs (Intel Xeon).", "VASP, BEEF-vdW single point with its error ensemble, 2 runs: 22 s (1 atom, 19×19×19 k-mesh) and 63 s (2 atoms, 5,733 k-points, spin-polarised) on 16 vCPUs (AMD EPYC).", "Together these used 106 vCPU-hours."]}}